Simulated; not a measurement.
{"material": "KTaO₃/LaGa₀.₅Sc₀.₅O₃ on SrHf₀.₅Ti₀.₅O₃(001)", "family": "junctions of perovskite oxides", "design": {"substrate": "SrHf0.5Ti0.5O3", "face": "001", "first": "KTaO3", "second": "LaGa0.5Sc0.5O3"}, "junction": "KTaO₃/LaGa₀.₅Sc₀.₅O₃ on SrHf₀.₅Ti₀.₅O₃(001)", "structure": "perovskite", "substrate": "SrHf₀.₅Ti₀.₅O₃", "face": "(001)", "method": {"program": "dft", "version": "0.2.0 for most permittivities and relaxations of superlattices", "settings": "PAW at 520 eV. Each layer is relaxed in r²SCAN as a strained bulk crystal. Its band edges are those of a dielectric-dependent hybrid, which is PBE0 with its share of exact exchange set once to the inverse of the layer's electronic permittivity in r²SCAN. r²SCAN adds the shifts from a finer k-mesh and from spin–orbit coupling. The potentials at the atoms of an r²SCAN superlattice line up the two layers, whose middles are held while the interfaces relax, and the barriers are the mean of its two interfaces'."}, "check_against_measurements": {"summary": "The barrier for holes was compared with five measured junctions (Schafranek et al., 2011; Treske et al., 2015; Baniecki et al., 2017; Kim et al., 2019; Hoffmann et al., 2026), which are too few for a verdict. Two of the five are photoemission values that their authors think 0.3 and 0.4 eV too small, and two more junctions were left out since laboratories disagree. Its mean error was 0.58 eV in a value, more than the measured values' mean size of 0.34 eV, and 0.43 eV in a change between two junctions, which beats predicting no change (0.73 eV) only through one of the five. Two barriers calculated as 1.1 eV were measured as 0.16 and 0.30 eV, and one calculated as −0.54 eV as 0.15 eV. HSE06, which hadn't been chosen beforehand, did better on the same five, with 0.37 eV in a value and 0.16 eV in a change. The barrier for electrons did worse than predicting no change, with a mean error of 1.2 eV on six junctions, whose values were derived from valence offsets and gaps, or from tunnelling fits that their authors call underestimates (Kim et al., 2017 and 2019; Cho et al., 2021). Alloys and the gaps are unchecked.", "properties": {"barrier for holes": {"bar": "missed, with too few cases, an error in a change of 0.43 eV, against a bar of 0.35 and 0.73 for predicting no change, and an error in a value of 0.58 eV, against a bar of 0.17", "least_change_taken_as_resolved": "0.75 eV"}}, "failed": {"barrier for electrons": "an error in a change of 0.83 eV, against a bar of 0.13 and 0.27 for predicting no change"}}, "warnings": "An alloy is one small ordered cell, the interfaces are undoped, and the atoms don't vibrate. Whether a layer could be grown, or would relax its strain, separate or take another structure, is untested. Each bulk layer keeps a centre of inversion, so a ferroelectric is calculated unpolarised. The superlattice's free planes can polarise. In five junctions with a titanate, barring their moves in the plane changed the r²SCAN line-up by up to 0.05 eV. Relaxed in the DFT code's r²SCAN, eleven alloys' lattice constants lay from 0.1% below to 0.8% above the interpolated ones, so an alloy's strains can be out by that much. Two B cations in equal amounts are in rock-salt order, whose gap may be far from a random alloy's. The layers share an AO plane at one interface and a BO₂ plane at the other, and the barriers are the mean of the two. Those planes leave no charge even where the cations' valences differ, so any electron gas is left out.", "definitions": "The barrier for electrons is the second layer's conduction edge less the first's, and that for holes is the first's valence edge less the second's. Of the four methods, the last is the result, and the only one that the check against measurements speaks of. The substrate only sets the lattice in the plane. Strain is positive under tension, against a lattice that in an alloy is interpolated linearly between calculated ones.", "barriers_from_the_first_layer_into_the_second_eV": {"r²SCAN": {"electrons": 2.351, "holes": -0.165}, "HSE06": {"electrons": 2.674, "holes": -0.144}, "dielectric-dependent hybrid": {"electrons": 2.675, "holes": -0.069}, "that hybrid with spin–orbit coupling": {"electrons": 2.825, "holes": -0.072}}, "calculated_alignment": "between straddling and staggered, as one barrier is under 0.1 eV", "layers": [{"material": "KTaO₃", "is_an_ordered_model_of_an_alloy": false, "strains_along_the_cell_vectors_in_the_plane_percent": [0.16, 0.16], "principal_strains_in_the_plane_percent": [0.16, 0.16], "strain_along_the_growth_percent": -0.05, "mean_bonds_A": {"Ta–O": 1.997}, "mean_B_O_B_angles_degrees": {"in the plane": 180.0, "across the plane": 180.0}, "electronic_permittivity_r2scan": 4.91, "share_of_exact_exchange": 0.203, "orbitals_of_the_edges_r2scan": {"valence": {"O 2p": 1.0}, "conduction": {"Ta 5d": 1.0}}, "gap_eV": {"r²SCAN": 2.615, "HSE06": 3.567, "dielectric-dependent hybrid": 3.901, "that hybrid with spin–orbit coupling": 3.755}, "structure_before_relaxing_A": {"symbols": ["O", "O", "O", "O", "O", "O", "O", "O", "O", "O", "O", "O", "Ta", "Ta", "Ta", "Ta", "K", "K", "K", "K"], "cell": [[5.652, 0.0, 0.0], [0.0, 5.652, 0.0], [0.0, 0.0, 7.972373]], "positions": [[1.2717, 1.5543, -0.19932], [4.0977, 1.2717, 0.19932], [1.5543, 4.3803, -0.19932], [4.3803, 4.0977, 0.19932], [0.282586, 0.0, 1.993093], [2.543414, 2.826, 1.993093], [1.2717, 1.5543, 4.185506], [4.0977, 1.2717, 3.786867], [1.5543, 4.3803, 4.185506], [4.3803, 4.0977, 3.786867], [-0.282586, 0.0, 5.97928], [3.108586, 2.826, 5.97928], [0.0, 0.0, 0.0], [2.826, 2.826, 0.0], [0.0, 0.0, 3.986187], [2.826, 2.826, 3.986187], [2.826, 0.0, 1.993093], [0.0, 2.826, 1.993093], [2.826, 0.0, 5.97928], [0.0, 2.826, 5.97928]]}, "structure_after_relaxing_A": {"symbols": ["O", "O", "O", "O", "O", "O", "O", "O", "O", "O", "O", "O", "Ta", "Ta", "Ta", "Ta", "K", "K", "K", "K"], "cell": [[5.652, 0.0, 0.0], [0.0, 5.652, 0.0], [0.0, 0.0, 7.975769]], "positions": [[1.413001, 1.413006, 7.975738], [4.239001, 1.412994, 3.1e-05], [1.412999, 4.239006, 7.975738], [4.238999, 4.238994, 3.1e-05], [3.1e-05, -2.7e-05, 1.993942], [2.825969, 2.825973, 1.993942], [1.413001, 1.413006, 3.987915], [4.239001, 1.412994, 3.987854], [1.412999, 4.239006, 3.987915], [4.238999, 4.238994, 3.987854], [5.651969, 2.7e-05, 5.981826], [2.826031, 2.826027, 5.981826], [0.0, 0.0, 0.0], [2.826, 2.826, 0.0], [0.0, 0.0, 3.987884], [2.826, 2.826, 3.987884], [2.826033, -1.8e-05, 1.993942], [-3.3e-05, 2.825982, 1.993942], [2.825967, 1.8e-05, 5.981826], [3.3e-05, 2.826018, 5.981826]]}}, {"material": "LaGa₀.₅Sc₀.₅O₃", "is_an_ordered_model_of_an_alloy": true, "strains_along_the_cell_vectors_in_the_plane_percent": [0.55, 0.55], "principal_strains_in_the_plane_percent": [0.55, 0.55], "strain_along_the_growth_percent": -0.51, "mean_bonds_A": {"Ga–O": 2.0, "Sc–O": 2.091}, "mean_B_O_B_angles_degrees": {"in the plane": 154.3, "across the plane": 152.2}, "electronic_permittivity_r2scan": 4.63, "share_of_exact_exchange": 0.216, "orbitals_of_the_edges_r2scan": {"valence": {"O 2p": 0.958, "Ga 3d": 0.007, "La 5p": 0.021, "La 5d": 0.009}, "conduction": {"O 2s": 0.021, "O 2p": 0.038, "Ga 4p": 0.016, "Sc 3d": 0.347, "La 5d": 0.244, "La 4f": 0.332}}, "gap_eV": {"r²SCAN": 4.8, "HSE06": 6.098, "dielectric-dependent hybrid": 6.508, "that hybrid with spin–orbit coupling": 6.508}, "structure_before_relaxing_A": {"symbols": ["O", "O", "O", "O", "O", "O", "O", "O", "O", "O", "O", "O", "Ga", "Sc", "Sc", "Ga", "La", "La", "La", "La"], "cell": [[5.652, 0.0, 0.0], [0.0, 5.652, 0.0], [0.0, 0.0, 7.922812]], "positions": [[1.2717, 1.5543, -0.198078], [4.0977, 1.2717, 0.198078], [1.5543, 4.3803, -0.198078], [4.3803, 4.0977, 0.198078], [0.28259, 0.0, 1.980703], [2.54341, 2.826, 1.980703], [1.2717, 1.5543, 4.159484], [4.0977, 1.2717, 3.763328], [1.5543, 4.3803, 4.159484], [4.3803, 4.0977, 3.763328], [-0.28259, 0.0, 5.942109], [3.10859, 2.826, 5.942109], [0.0, 0.0, 0.0], [2.826, 2.826, 0.0], [0.0, 0.0, 3.961406], [2.826, 2.826, 3.961406], [2.826, 0.0, 1.980703], [0.0, 2.826, 1.980703], [2.826, 0.0, 5.942109], [0.0, 2.826, 5.942109]]}, "structure_after_relaxing_A": {"symbols": ["O", "O", "O", "O", "O", "O", "O", "O", "O", "O", "O", "O", "Ga", "Sc", "Sc", "Ga", "La", "La", "La", "La"], "cell": [[5.652, 0.0, 0.0], [0.0, 5.652, 0.0], [0.025959, 0.0, 7.908854]], "positions": [[1.201829, 1.591497, 7.554755], [4.076664, 1.180727, 0.352967], [1.601294, 4.471273, 7.555887], [4.476129, 4.060503, 0.354099], [0.482135, 0.111336, 1.926973], [2.356844, 2.937336, 2.027454], [1.263644, 1.645273, 4.307395], [4.01485, 1.234503, 3.600328], [1.663109, 4.417497, 4.308527], [4.414315, 4.006727, 3.60146], [5.195823, -0.111336, 5.981882], [3.321115, 2.714664, 5.8814], [0.0, 0.0, -0.0], [2.826, 2.826, -0.0], [0.012979, 0.0, 3.954427], [2.838979, 2.826, 3.954427], [2.876157, -0.190897, 1.984737], [-0.037178, 2.635103, 1.96969], [2.801801, 0.190897, 5.924117], [0.063137, 3.016897, 5.939164]]}}], "superlattice": {"thicknesses_A": {"KTaO₃": 21.9, "LaGa₀.₅Sc₀.₅O₃": 25.7}, "atoms_held": [1, 3, 6, 8, 11, 14, 17, 20, 23, 26, 29, 31, 34, 36, 39, 42, 45, 48, 51, 53, 56, 59, 63, 66, 70, 73, 76, 79, 82, 85, 89, 92, 95, 98, 102, 105, 108, 111, 115, 118], "structure_before_relaxing_A": {"symbols": ["O", "O", "O", "O", "O", "O", "O", "O", "O", "O", "O", "O", "O", "O", "O", "O", "O", "O", "O", "O", "O", "O", "O", "O", "O", "O", "O", "O", "O", "O", "O", "O", "O", "Ta", "Ta", "Ta", "Ta", "Ta", "Ta", "Ta", "Ta", "Ta", "Ta", "Ta", "K", "K", "K", "K", "K", "K", "K", "K", "K", "K", "K", "O", "O", "O", "O", "O", "O", "O", "O", "O", "O", "O", "O", "O", "O", "O", "O", "O", "O", "O", "O", "O", "O", "O", "O", "O", "O", "O", "O", "O", "O", "O", "O", "O", "O", "O", "O", "O", "O", "O", "Ga", "Ga", "Ga", "Sc", "Sc", "Sc", "Sc", "Sc", "Sc", "Sc", "Ga", "Ga", "Ga", "La", "La", "La", "La", "La", "La", "La", "La", "La", "La", "La", "La", "La"], "cell": [[5.652, 0.0, 0.0], [0.0, 5.652, 0.0], [0.084367, 0.0, 47.63714]], "positions": [[1.497368, 1.413006, 47.63711], [1.413001, 1.413006, 7.975738], [1.413001, 1.413006, 15.951507], [4.239001, 1.412994, 7.9758], [4.239001, 1.412994, 15.951569], [1.497366, 4.239006, 47.63711], [1.412999, 4.239006, 7.975738], [1.412999, 4.239006, 15.951507], [4.238999, 4.238994, 7.9758], [4.238999, 4.238994, 15.951569], [5.652031, 5.651973, 1.993942], [5.652031, 5.651973, 9.969711], [5.652031, 5.651973, 17.94548], [2.825969, 2.825973, 1.993942], [2.825969, 2.825973, 9.969711], [2.825969, 2.825973, 17.94548], [1.413001, 1.413006, 3.987915], [1.413001, 1.413006, 11.963684], [1.413001, 1.413006, 19.939453], [4.239001, 1.412994, 3.987854], [4.239001, 1.412994, 11.963623], [4.239001, 1.412994, 19.939392], [1.412999, 4.239006, 3.987915], [1.412999, 4.239006, 11.963684], [1.412999, 4.239006, 19.939453], [4.238999, 4.238994, 3.987854], [4.238999, 4.238994, 11.963623], [4.238999, 4.238994, 19.939392], [5.651969, 2.7e-05, 5.981826], [5.651969, 2.7e-05, 13.957595], [2.826031, 2.826027, 5.981826], [2.826031, 2.826027, 13.957595], [2.826031, 2.826027, 21.933364], [-0.0, -0.0, 0.0], [5.652, -0.0, 7.975769], [5.652, -0.0, 15.951538], [2.826, 2.826, 7.975769], [2.826, 2.826, 15.951538], [5.652, -0.0, 3.987884], [5.652, -0.0, 11.963653], [5.652, -0.0, 19.939422], [2.826, 2.826, 3.987884], [2.826, 2.826, 11.963653], [2.826, 2.826, 19.939422], [2.826033, 5.651982, 1.993942], [2.826033, 5.651982, 9.969711], [2.826033, 5.651982, 17.94548], [5.651967, 2.825982, 1.993942], [5.651967, 2.825982, 9.969711], [5.651967, 2.825982, 17.94548], [2.825967, 1.8e-05, 5.981826], [2.825967, 1.8e-05, 13.957595], [5.652033, 2.826018, 5.981826], [5.652033, 2.826018, 13.957595], [5.652033, 2.826018, 21.933364], [1.18236, 1.591497, 23.556479], [1.208319, 1.591497, 31.465333], [1.234278, 1.591497, 39.374187], [4.083154, 1.180727, 24.263545], [4.109113, 1.180727, 32.172399], [4.135072, 1.180727, 40.081253], [4.076664, 1.180727, 0.352967], [1.581825, 4.471273, 23.557611], [1.607784, 4.471273, 31.466465], [1.633743, 4.471273, 39.375319], [4.482619, 4.060503, 24.264677], [4.508578, 4.060503, 32.173531], [4.534537, 4.060503, 40.082385], [4.476129, 4.060503, 0.354099], [0.488625, 0.111336, 25.837551], [0.514584, 0.111336, 33.746405], [0.540543, 0.111336, 41.655259], [2.363334, 2.937336, 25.938032], [2.389293, 2.937336, 33.846886], [2.415252, 2.937336, 41.75574], [1.270134, 1.645273, 28.217973], [1.296093, 1.645273, 36.126827], [1.322052, 1.645273, 44.035681], [4.02134, 1.234503, 27.510906], [4.047299, 1.234503, 35.41976], [4.073258, 1.234503, 43.328614], [1.669599, 4.417497, 28.219105], [1.695558, 4.417497, 36.127959], [1.721517, 4.417497, 44.036813], [4.420805, 4.006727, 27.512038], [4.446764, 4.006727, 35.420892], [4.472723, 4.006727, 43.329746], [5.176354, 5.540664, 21.983606], [5.202313, 5.540664, 29.89246], [5.228272, 5.540664, 37.801314], [5.254231, 5.540664, 45.710168], [3.327605, 2.714664, 29.791978], [3.353564, 2.714664, 37.700832], [3.379523, 2.714664, 45.609686], [5.65849, -0.0, 23.910578], [5.684449, -0.0, 31.819432], [5.710408, -0.0, 39.728286], [2.83249, 2.826, 23.910578], [2.858449, 2.826, 31.819432], [2.884408, 2.826, 39.728286], [2.826, 2.826, -0.0], [5.671469, -0.0, 27.865005], [5.697428, -0.0, 35.773859], [5.723387, -0.0, 43.682713], [2.845469, 2.826, 27.865005], [2.871428, 2.826, 35.773859], [2.897387, 2.826, 43.682713], [2.882647, 5.461103, 25.895315], [2.908606, 5.461103, 33.804169], [2.934565, 5.461103, 41.713023], [5.621312, 2.635103, 25.880268], [5.647271, 2.635103, 33.789122], [5.67323, 2.635103, 41.697976], [2.782332, 0.190897, 21.925841], [2.808291, 0.190897, 29.834695], [2.83425, 0.190897, 37.743549], [2.860209, 0.190897, 45.652403], [0.069627, 3.016897, 29.849742], [0.095586, 3.016897, 37.758596], [0.121545, 3.016897, 45.66745]]}, "structure_after_relaxing_A": {"symbols": ["O", "O", "O", "O", "O", "O", "O", "O", "O", "O", "O", "O", "O", "O", "O", "O", "O", "O", "O", "O", "O", "O", "O", "O", "O", "O", "O", "O", "O", "O", "O", "O", "O", "Ta", "Ta", "Ta", "Ta", "Ta", "Ta", "Ta", "Ta", "Ta", "Ta", "Ta", "K", "K", "K", "K", "K", "K", "K", "K", "K", "K", "K", "O", "O", "O", "O", "O", "O", "O", "O", "O", "O", "O", "O", "O", "O", "O", "O", "O", "O", "O", "O", "O", "O", "O", "O", "O", "O", "O", "O", "O", "O", "O", "O", "O", "O", "O", "O", "O", "O", "O", "Ga", "Ga", "Ga", "Sc", "Sc", "Sc", "Sc", "Sc", "Sc", "Sc", "Ga", "Ga", "Ga", "La", "La", "La", "La", "La", "La", "La", "La", "La", "La", "La", "La", "La"], "cell": [[5.652, 0.0, 0.0], [0.0, 5.652, 0.0], [0.084367, 0.0, 47.63714]], "positions": [[1.354841, 1.471655, 47.23472], [1.413001, 1.413006, 7.975738], [1.406992, 1.413602, 15.933585], [4.239001, 1.412994, 7.9758], [4.236038, 1.414789, 15.967776], [1.534979, 4.395751, 47.224146], [1.412999, 4.239006, 7.975738], [1.409421, 4.238637, 15.931295], [4.238999, 4.238994, 7.9758], [4.233469, 4.238592, 15.966419], [5.774823, 5.667111, 1.974636], [5.652031, 5.651973, 9.969711], [5.704909, 5.638876, 17.943796], [2.716658, 2.839717, 2.065483], [2.825969, 2.825973, 9.969711], [2.756966, 2.818876, 17.935038], [1.405929, 1.407815, 4.040851], [1.413001, 1.413006, 11.963684], [1.453564, 1.355896, 20.066414], [4.2463, 1.411107, 3.966722], [4.239001, 1.412994, 11.963623], [4.226437, 1.386427, 19.84286], [1.402146, 4.251349, 4.041157], [1.412999, 4.239006, 11.963684], [1.453125, 4.267289, 20.07789], [4.246003, 4.253362, 3.967254], [4.238999, 4.238994, 11.963623], [4.229125, 4.239707, 19.87161], [5.63329, 0.003397, 5.989639], [5.651969, 2.7e-05, 13.957595], [2.838591, 2.829593, 6.005105], [2.826031, 2.826027, 13.957595], [3.013927, 2.72463, 21.838583], [-0.051425, 0.024655, 0.048915], [5.652, 0.0, 7.975769], [5.660621, -0.00508, 15.951192], [2.826, 2.826, 7.975769], [2.825669, 2.821439, 15.939797], [5.665653, -0.003501, 4.034322], [5.652, 0.0, 11.963653], [5.627742, 0.047454, 19.960344], [2.821344, 2.821952, 3.969059], [2.826, 2.826, 11.963653], [2.839322, 2.880513, 19.931156], [2.837402, 5.649691, 2.024881], [2.826033, 5.651982, 9.969711], [2.819902, 5.661726, 17.913727], [5.627852, 2.822498, 2.027371], [5.651967, 2.825982, 9.969711], [5.650237, 2.83299, 17.92407], [2.830931, 0.000248, 5.994413], [2.825967, 1.8e-05, 13.957595], [5.648535, 2.826275, 5.994567], [5.652033, 2.826018, 13.957595], [5.674208, 2.879364, 22.026092], [1.376361, 1.428113, 23.723304], [1.208319, 1.591497, 31.465333], [1.236754, 1.590644, 39.365708], [4.166787, 1.206572, 24.162899], [4.109113, 1.180727, 32.172399], [4.136074, 1.181479, 40.066004], [4.16664, 1.292629, 0.009639], [1.642919, 4.476815, 23.667368], [1.607784, 4.471273, 31.466465], [1.633731, 4.467573, 39.367631], [4.43851, 4.154755, 24.244068], [4.508578, 4.060503, 32.173531], [4.531987, 4.05973, 40.069525], [4.391863, 4.166197, 0.010606], [0.463781, 0.085, 25.880715], [0.514584, 0.111336, 33.746405], [0.536932, 0.108113, 41.614157], [2.392463, 2.945136, 25.957788], [2.389293, 2.937336, 33.846886], [2.423273, 2.935092, 41.731733], [1.274405, 1.659935, 28.214069], [1.296093, 1.645273, 36.126827], [1.290027, 1.660622, 43.971165], [4.02783, 1.24179, 27.510982], [4.047299, 1.234503, 35.41976], [4.051456, 1.207956, 43.318792], [1.69194, 4.43415, 28.224549], [1.695558, 4.417497, 36.127959], [1.740415, 4.441948, 43.969081], [4.449645, 3.992839, 27.520016], [4.446764, 4.006727, 35.420892], [4.496833, 3.977679, 43.326707], [5.385122, 5.646215, 21.879509], [5.202731, 5.54311, 29.900856], [5.228272, 5.540664, 37.801314], [5.325405, 5.59528, 45.628076], [3.332748, 2.716314, 29.798807], [3.353564, 2.714664, 37.700832], [3.308298, 2.725064, 45.552603], [5.723128, -0.025326, 23.9512], [5.684449, 0.0, 31.819432], [5.708557, -0.001547, 39.705723], [2.833474, 2.822117, 23.947552], [2.858449, 2.826, 31.819432], [2.886109, 2.824055, 39.710737], [2.817, 2.869225, 0.013511], [5.672666, 0.008586, 27.875447], [5.697428, 0.0, 35.773859], [5.737596, -0.015395, 43.617314], [2.862543, 2.83797, 27.874748], [2.871428, 2.826, 35.773859], [2.876015, 2.824631, 43.648222], [2.873907, 5.495595, 25.892261], [2.908606, 5.461103, 33.804169], [2.932643, 5.453613, 41.682225], [5.640601, 2.661784, 25.85642], [5.647271, 2.635103, 33.789122], [5.676571, 2.626794, 41.669311], [2.826036, 0.135096, 22.138546], [2.810075, 0.197246, 29.838117], [2.83425, 0.190897, 37.743549], [2.884429, 0.182759, 45.594377], [0.075218, 3.022222, 29.84201], [0.095586, 3.016897, 37.758596], [0.052314, 2.955569, 45.612185]]}}, "run_times": ["r²SCAN relaxation of a strained layer in the DFT code, 4 runs (20 atoms): 36 to 108 s each on 16 vCPUs (Intel Xeon).", "r²SCAN bands and permittivity of a strained layer in the DFT code, 2 runs (20 atoms): 48 to 159 s each on 16 vCPUs (AMD EPYC, Intel Xeon).", "r²SCAN, HSE06, dielectric-dependent hybrid and spin–orbit levels of a strained layer in the DFT code, 2 runs (20 atoms): 62 to 448 s each on 16 vCPUs (AMD EPYC, Intel Xeon).", "r²SCAN relaxation of the superlattice (120 atoms): 390 s on 16 vCPUs (AMD EPYC)."]}